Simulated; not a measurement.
{"formula": "CaSe2", "space_group": "C2/c", "property": "band gap under pressure", "method": {"name": "r²SCAN+rVV10, from cells of slightly less and more volume with the shape and atoms relaxed, at 0 K", "program": "dft", "known_error": "In our tests of r²SCAN on nine mostly stiff crystals without moments, the gap's dE/d ln V was on average 1.0 eV from the measured one and its dE/dP 7 meV per GPa, though a soft crystal's error per GPa can be many times that."}, "caution": "Some of these results are doubtful; see the notes after them.", "structure": {"cell": {"a": 9.398, "b": 4.515, "c": 8.365, "beta": 120.62}, "sites": [["Ca", "4e", 0, 0.1252, 0.25], ["Se", "8f", 0.1555, 0.3816, 0.0343]], "relaxed_in": "r²SCAN+rVV10", "starting_structure": "a calculated one from the Alexandria database"}, "values": {"gap_slope_with_pressure_meV_per_GPa": -28.9, "gap_slope_with_log_volume_eV": 1.29, "least_direct_gap_slope_with_log_volume_eV": 0.84, "hydrostatic_bulk_modulus_GPa": 44.7}, "ground_state": {"method": "r²SCAN+rVV10", "program": "dft", "energy_above_hull_meV_per_atom": 97, "band_gap_eV": 0.66, "magnetic_order": "none"}, "notes_on_the_results": {"notes": ["With 2% less and more volume (steps of 0.02 in ln V), and the shape and atoms relaxed, the pressure changes by +0.94 and −0.85 GPa, which is a bulk modulus of 44.7 GPa. Each 1% of volume changes a by 0.21%, b by 0.40% and c by 0.48%, and the angles too.", "The r²SCAN+rVV10 gap changes by −27 meV when squeezed and by +25 meV when stretched, so dE/d ln V is 1.29 eV and dE/dP is −28.9 meV per GPa.", "The least direct gap changes by −15 meV when squeezed and by +18 meV when stretched, so its dE/d ln V is 0.84 eV and its dE/dP is −18.7 meV per GPa.", "A slope of under 1 eV in the volume is within the method's error, so even its sign is unsure.", "The remaining notes are on the crystal's structure and ground state.", "At its size, the gap in r²SCAN+rVV10 is typically 20 to 40% too narrow, by our tests, and can be under half the real one."]}, "run_times": {"this_property": ["r²SCAN+rVV10 relaxation in a fixed cell, 9 runs (6 atoms, 240 k-points): from 6 s (1 step) to 15 s (5 steps) on 16 vCPUs (Intel Xeon), summing to 89 s.", "r²SCAN+rVV10 single point with band energies, 3 runs (6 atoms, 192 k-points, bands at 51 k-points): 22 s each on 4 vCPUs (Intel Xeon), summing to 66 s.", "Together these used 28 vCPU-minutes."]}}